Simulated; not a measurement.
{"title": "HCl breaking the Si–Ge back bond of (*Ge)₂SiCl₂, on Si(100)-(2×1), with one Cl on each dimer atom (after 1 Cl₂)", "sort": "cleavage of a back bond", "process": "chemical etching, by neutral molecules or atoms in a vacuum, with no ions, light or solvent", "equation": "(*Ge)₂SiCl₂ + HCl(g) → (*Ge)SiCl₃ + *GeH", "notation": "A star marks an atom that is bound to the rest of the solid, a dot a dangling bond, and (g) one molecule or atom in the gas.", "surface": "Si(100)-(2×1), with one Cl on each dimer atom. Ge took the place of two of the Si atoms that bind the reacting atom to the solid. The surface had already been through (*Ge)₂(*SiCl)SiCl + Cl₂(g) → (*Ge)₂SiCl₂ + *SiCl₂. Each earlier step gave the lowest such product that a search found, whatever its barrier.", "molecules": ["HCl, hydrogen chloride"], "series": [{"series": "A molecule breaks one of a surface atom's bonds (the proton's relay: none; the surface: Si(100)-(2×1), with one Cl on each dimer atom; the site: 1; the bond: to *Ge (a back bond); the atom's end groups: Cl₂; the atom's bonds to the solid: 2; the earlier steps: 1 × Cl₂; the atom's replaced neighbours: 2 Ge)", "what_changes": "the etchant", "here": "HCl"}, {"series": "A molecule breaks one of a surface atom's bonds (the etchant: HCl; the proton's relay: none; the surface: Si(100)-(2×1), with one Cl on each dimer atom; the site: 1; the atom's end groups: Cl₂; the atom's bonds to the solid: 2; the earlier steps: 1 × Cl₂; the kind of bond: one to the solid)", "what_changes": "the atom's replaced neighbours, and where an atom has unlike bonds the one that breaks", "here": "2 Ge, bond to *Ge (a back bond)"}, {"series": "A molecule breaks one of a surface atom's bonds (the etchant: HCl; the proton's relay: none; the surface: Si(100)-(2×1), with one Cl on each dimer atom; the site: 1; the atom's end groups at first: Cl; the atom's replaced neighbours: 2 Ge; the kind of bond: one to the solid; the earlier steps' gas: Cl₂)", "what_changes": "the number of earlier steps on that atom, and where an atom has unlike bonds the one that breaks", "here": "1, (*Ge)₂SiCl₂, bond to *Ge (a back bond)"}, {"series": "A molecule breaks one of a surface atom's bonds (the etchant: HX; the proton's relay: none; the surface: Si(100)-(2×1), with one X on each dimer atom; the site: 1; the bond: to *Ge (a back bond); the atom's end groups: X₂; the atom's bonds to the solid: 2; the earlier steps: 1 × X₂; the atom's replaced neighbours: 2 Ge)", "what_changes": "the halogen X", "here": "Cl"}], "method": {"slab": "The slab was cut from the bulk crystal, with 7 atomic layers and an H-capped back. The lowest 2 layers and their H are held. For this record DFT relaxed all but the 32 held atoms of the slab's 82 (Ge₂Si₅₄H₁₆Cl₁₀), in a periodic cell of 10.87 by 10.87 Å at 90° (1.18 nm²) that is 27.5 Å high.", "dft": "Plane-wave PAW DFT, with a cutoff of 510 eV (around which the plane waves fade out), a 2×2 mesh of k-points shifted from Γ by 0.5 and 0.5 of a step, Gaussian smearing of 0.01 eV and a dipole correction. Each gas is one molecule in a box, at the same cutoff. Structures were converged on r²SCAN+rVV10's own forces, to 0.03 eV/Å unless a doubt says otherwise, by our optimiser, in which a learned potential only chooses the next point. Each energy is then a single point with a search for lower electronic states, magnetic ones included. The values in HSE06-D3(BJ), rev-vdW-DF2 and RPBE are such single points on r²SCAN+rVV10's structures, and not those methods' own minima or saddles. RPBE has no dispersion term, so can put a state that dispersion binds, as it does a large adsorbed molecule, far too high.", "search": "Paths were searched with the potential PET-MAD (PET-MAD-S 1.6, learned from r²SCAN without spin), with D3(BJ) added. From 2 choices of reacting atoms it relaxed 97 poses with the bonds half made, tried to climb from 3 of them to saddles, and drove the bonds from 10 other starts, and found 3 paths, repeats included. 2 of the lowest paths were then tried in DFT. Each saddle has a negative curvature in DFT, and was followed down on both sides. A lower path, or another reaction altogether, may exist. Any barrier between the gas and the path's start wasn't searched for in DFT. Beside those counts, a second search from 23 new starts, with another learned potential, offered DFT one further path. The lowest product was also sought by a second search, from new starts. ", "clusters": "A value “on a cluster” is the slab's in HSE06-D3(BJ), plus the named method's less HSE06-D3(BJ)'s on H12Cl4Ge2Si4, which is cut from each structure around the reacting atoms, with H on its 11 cut bonds. A gas is its own cluster. Those runs are the DFT code's, all-electron and scalar-relativistic, with the functionals in x2c-TZVPPall with added diffuse functions, and with no counterpoise correction. CCSD(T) is on restricted Hartree–Fock orbitals, with a frozen core and frozen natural orbitals, in x2c-TZVPPall, and MP2 adds the step to x2c-QZVPPall with diffuse functions, without extrapolating. Whatever the cluster leaves out, such as most of a molecule's binding by dispersion, stays the hybrid's. As a test of the cut, the change from r²SCAN+rVV10 to HSE06-D3(BJ) in the barrier differs by 0.02 eV between cluster and slab, or 1% of that value.", "zero_point_terms": "They are harmonic, from the vibrations of 11 atoms at and around the reacting bonds, with all the others held.", "warnings": "The optimiser's points go through the program's interface for dynamics, which can warn of a trajectory's energy whenever the search jumps to an unrelated structure. A real change of electronic state at a given structure shows against its single point, and is then listed as a doubt."}, "known_errors": ["Where 17 saddles from the same search were set against experiments, mostly for small molecules on silicon and metals, r²SCAN+rVV10's energy from the gas was off by 0.38 eV on average (70% of their mean size), and too low in 16. Against seven measured activation energies of eliminations from silanes, halodisilanes and germanes in the gas, r²SCAN+rVV10 with zero-point terms was off by 0.18 eV on average (8%), and missed our mark on the changes between like reactions (0.28 eV off, or about 100% of their mean size). On those molecules ωB97M-V (7%) and CCSD(T) (5%) met our marks. The highest step of one atom's removal didn't predict the measured activation energies of eight whole etches of Si and SiO₂, and missed our mark. Three of those, all by halogens or their atoms, had a stage for which no path to a stable product was found, and the other five were off by 0.8 eV on average (about 80%).", "In a random 44 steps with a whole barrier, a harder search from another seed moved that by a mean 0.04 eV (3%), and lowered no highest saddle by over 0.05 eV, but in two it found only a barrier 0.3 or 0.5 eV (5 or 48%) higher. Of eight with a partial or stray path, it lowered one by 1.05 eV (75% of those barriers' mean). Of 11 with no barrier, it gave a saddle in one. ", "Energies are electronic ones, extrapolated to no smearing, with no zero-point, thermal or entropy terms and no spin–orbit coupling. They hold for this slab and coverage, and the slab's size wasn't varied for this case.", "A surface that earlier steps prepared may not be in its lowest form. "], "doubts": ["Some of these results are doubtful; see the notes after them."], "reacting_bonds": {"mechanism_searched": "The reacting Si atom gains Cl, and the Ge atom from which it parts gains H.", "site_and_mechanism": "directly", "bonds_to_form": ["Si49–Cl83", "Ge48–H84"], "bonds_to_break": ["Cl83–H84", "Si49–Ge48"]}, "outcome": "Two saddles were found on the path. On the way other bonds change, and later change back (in intermediate 1, Cl80–H84 formed). A proton is held on the way by the surface's own Cl, so the surface helps this path as a base or a relay would. ", "values": [{"quantity": "barrier", "definition": "The energy of saddle 2 less that of the adsorbed complex. It's the path's largest rise from a minimum to a later saddle. The path itself starts 0.04 eV above the latter, and no barrier between those two was calculated. Each method takes its own largest such value, among the sound states that it calculated, so in ωB97M-V on a cluster it's from the adsorbed complex to saddle 1.", "eV": {"r²SCAN+rVV10": 1.36, "CCSD(T) on a cluster": 1.58, "HSE06-D3(BJ)": 1.4, "rev-vdW-DF2": 1.22, "RPBE": 1.54, "ωB97M-V on a cluster": 1.45}, "agreement": "The slab's 3 methods with dispersion span 0.18 eV, or 13% of r²SCAN+rVV10's value.", "zero_point_term_to_add_eV": {"r²SCAN+rVV10": -0.02}}, {"quantity": "saddle's energy from the gas", "definition": "The energy of saddle 2 less that of the reactants apart. It's negative where the saddle lies below the gas's level. Each method takes its own largest such value, among the sound states that it calculated, so in ωB97M-V on a cluster it's from the reactants apart to saddle 1.", "eV": {"r²SCAN+rVV10": 1.18, "CCSD(T) on a cluster": 1.41, "HSE06-D3(BJ)": 1.22, "rev-vdW-DF2": 1.07, "RPBE": 1.63, "ωB97M-V on a cluster": 1.28}, "agreement": "The slab's 3 methods with dispersion agree on the sign, and span 0.15 eV, or 13% of r²SCAN+rVV10's value. RPBE, without dispersion, has the same sign as r²SCAN+rVV10.", "zero_point_term_to_add_eV": {"r²SCAN+rVV10": 0.01}}, {"quantity": "reverse barrier", "definition": "The energy of saddle 2 less that of the path's end. It's the largest such rise on the way back from the path's end. Each method takes its own largest such value, among the sound states that it calculated, so in ωB97M-V on a cluster it's from the path's end to saddle 1.", "eV": {"r²SCAN+rVV10": 2.21, "CCSD(T) on a cluster": 2.4, "HSE06-D3(BJ)": 2.17, "rev-vdW-DF2": 1.9, "RPBE": 1.86, "ωB97M-V on a cluster": 2.34}, "agreement": "The slab's 3 methods with dispersion span 0.31 eV, or 14% of r²SCAN+rVV10's value.", "zero_point_term_to_add_eV": {"r²SCAN+rVV10": -0.07}}, {"quantity": "largest rise", "definition": "Each method's own largest rise from one state to a later one, between the reactants and the products, among the states that it calculated. In r²SCAN+rVV10 it's from the adsorbed complex to saddle 2.", "eV": {"r²SCAN+rVV10": 1.36, "CCSD(T) on a cluster": 1.58, "HSE06-D3(BJ)": 1.4, "rev-vdW-DF2": 1.22, "RPBE": 1.63, "ωB97M-V on a cluster": 1.45}, "agreement": "The slab's 3 methods with dispersion span 0.18 eV, or 13% of r²SCAN+rVV10's value.", "zero_point_term_to_add_eV": {"r²SCAN+rVV10": -0.02}}, {"quantity": "adsorption energy", "definition": "The energy of the adsorbed complex less that of the reactants apart. It's negative where the gas binds, before it reacts. Only places near the reacting sites were searched.", "eV": {"r²SCAN+rVV10": -0.18, "CCSD(T) on a cluster": -0.17, "HSE06-D3(BJ)": -0.18, "rev-vdW-DF2": -0.16, "RPBE": 0.09, "ωB97M-V on a cluster": -0.17}, "agreement": "The slab's 3 methods with dispersion agree on the sign, and span 0.02 eV, or 11% of r²SCAN+rVV10's value. RPBE, without dispersion, has the opposite sign to r²SCAN+rVV10.", "zero_point_term_to_add_eV": {"r²SCAN+rVV10": 0.03}}, {"quantity": "reaction energy", "definition": "The energy of the path's end less that of the reactants apart. It's negative where the step releases energy. The product is the minimum in which this path ends, and may not be the lowest.", "eV": {"r²SCAN+rVV10": -1.03, "CCSD(T) on a cluster": -0.99, "HSE06-D3(BJ)": -0.95, "rev-vdW-DF2": -0.83, "RPBE": -0.23, "ωB97M-V on a cluster": -1.07}, "agreement": "The slab's 3 methods with dispersion agree on the sign, and span 0.20 eV, or 19% of r²SCAN+rVV10's value. RPBE, without dispersion, has the same sign as r²SCAN+rVV10.", "zero_point_term_to_add_eV": {"r²SCAN+rVV10": 0.08}}], "rate_constants": {"about": "log₁₀ of rates in s⁻¹ over one saddle at one site, by harmonic transition-state theory. Each takes its method's energies, and r²SCAN+rVV10's quantum vibrations of the atoms that the zero-point terms cover, with those under 50 cm⁻¹ raised to that. The spread is that of the methods with dispersion. It isn't the whole error, since tunnelling, other paths, anharmonic motion and the other atoms' entropy are left out. None is given where a barrier is too low for the theory, or from a molecule that the method binds by under 3kT. They haven't been checked against measurements, and aren't rates of growth or etching.", "tables": [{"of": "From the gas over saddle 2. It's for a free site and an ideal gas at 1 Torr, and holds while adsorbed molecules mostly desorb again. None is given where they would mostly fill the site.", "rates": [{"celsius": 25, "log10_per_second": {"r²SCAN+rVV10": -17.3, "CCSD(T) on a cluster": -21.3, "HSE06-D3(BJ)": -18.0, "rev-vdW-DF2": -15.4, "RPBE": -24.9, "ωB97M-V on a cluster": -18.7}, "spread_in_decades": 5.9}, {"celsius": 250, "log10_per_second": {"r²SCAN+rVV10": -8.6, "CCSD(T) on a cluster": -10.9, "HSE06-D3(BJ)": -9.0, "rev-vdW-DF2": -7.5, "RPBE": -12.9, "ωB97M-V on a cluster": -9.4}, "spread_in_decades": 3.4}, {"celsius": 600, "log10_per_second": {"r²SCAN+rVV10": -3.9, "CCSD(T) on a cluster": -5.2, "HSE06-D3(BJ)": -4.1, "rev-vdW-DF2": -3.2, "RPBE": -6.5, "ωB97M-V on a cluster": -4.3}, "spread_in_decades": 2.0}]}, {"of": "From the adsorbed complex over saddle 2. The molecule can desorb instead, so this doesn't rank gases by how readily they react.", "rates": [{"celsius": 25, "log10_per_second": {"r²SCAN+rVV10": -11.2, "CCSD(T) on a cluster": -14.9, "HSE06-D3(BJ)": -11.9, "rev-vdW-DF2": -8.9, "RPBE": null, "ωB97M-V on a cluster": -12.4}, "spread_in_decades": 6.0}, {"celsius": 250, "log10_per_second": {"r²SCAN+rVV10": -1.6, "CCSD(T) on a cluster": -3.7, "HSE06-D3(BJ)": -2.0, "rev-vdW-DF2": null, "RPBE": null, "ωB97M-V on a cluster": -2.3}}]}, {"of": "Backwards from the path's end over saddle 2.", "rates": [{"celsius": 25, "log10_per_second": {"r²SCAN+rVV10": -23.0, "CCSD(T) on a cluster": -26.2, "HSE06-D3(BJ)": -22.2, "rev-vdW-DF2": -17.7, "RPBE": -17.1, "ωB97M-V on a cluster": -25.0}, "spread_in_decades": 8.5}, {"celsius": 250, "log10_per_second": {"r²SCAN+rVV10": -7.1, "CCSD(T) on a cluster": -9.0, "HSE06-D3(BJ)": -6.7, "rev-vdW-DF2": -4.1, "RPBE": -3.7, "ωB97M-V on a cluster": -8.2}, "spread_in_decades": 4.9}, {"celsius": 600, "log10_per_second": {"r²SCAN+rVV10": 1.4, "CCSD(T) on a cluster": 0.3, "HSE06-D3(BJ)": 1.6, "rev-vdW-DF2": 3.2, "RPBE": 3.4, "ωB97M-V on a cluster": 0.7}, "spread_in_decades": 2.9}]}]}, "notes": ["A separate search over sites and conformers found no product of this equation alone that lies more than 0.05 eV below this path's."], "states": {"about": "All of these are r²SCAN+rVV10's, unless a key names another method. An atom's number is its place in the cell, and a bonded neighbour is any atom within about 1.3 times the sum of the covalent radii, which at a saddle can be a mere contact. Energies count from the surface before the step, with any arriving gas far away. An imaginary wavenumber is from DFT's curvature along a direction that the optimiser's model gave, so its size is a lower limit. Stiff vibrations are the harmonic ones above 1300 cm⁻¹, of the atoms around the reacting bonds alone. Bader's charges are left out where their basins were doubtful, and on a slab with covalent bonds between like atoms, where their signs can mislead. Löwdin's are on another scale, and are too positive by the electrons that their orbitals miss, as their mean shows. A slab's gap and edges are those of the whole thin slab at its k-points, surface states and underside included, so they aren't the material's own. Those points omit Γ, so they can overstate even the slab's gap, and serve only to compare states. Where a molecule has no bound empty level, its LUMO is a state of its box. The dipole is the whole cell's, and is positive where its positive end is on top.", "in_order": [{"state": "the surface before the step", "is": "a minimum", "lengths_Å": {"Si49–Ge48": 2.45}, "bonded_neighbours_Å": {"Ge48": "Si36 2.38, Si56 2.41, Si49 2.45, Si33 2.47", "Si49": "Cl73 2.04, Cl81 2.12, Ge41 2.37, Ge48 2.45"}, "loewdin_charges_e": {"Ge48": -0.11, "Si49": 0.68, "mean of all atoms": 0.04}, "gap_eV": {"r²SCAN+rVV10": 1.59, "HSE06-D3(BJ)": 2.03}, "band_edges_from_the_vacuum_eV": {"r²SCAN+rVV10": {"highest_filled": -6.12, "lowest_empty": -4.53}, "HSE06-D3(BJ)": {"highest_filled": -6.45, "lowest_empty": -4.42}}, "dipole_e_Å": -0.62}, {"state": "the arriving gas", "is": "a molecule of HCl", "lengths_Å": {"Cl83–H84": 1.28}, "stiff_vibrations_per_cm": [2972], "bonded_neighbours_Å": {"Cl83": "H84 1.28", "H84": "Cl83 1.28"}, "loewdin_charges_e": {"Cl83": -0.19, "H84": 0.28, "mean of all atoms": 0.05}, "homo_lumo_gap_eV": {"r²SCAN+rVV10": 7.77, "HSE06-D3(BJ)": 8.29}}, {"state": "the adsorbed complex", "is": "a minimum off the path, the lowest that was found with the gas whole, which may lie at another site", "energy_eV": -0.18, "lengths_Å": {"Cl83–H84": 1.28, "H84–Cl74": 2.6, "H84–Cl81": 2.95}, "stiff_vibrations_per_cm": [2899], "bonded_neighbours_Å": {"Cl74": "Si50 2.07", "Cl81": "Si49 2.12", "Cl83": "H84 1.28", "H84": "Cl83 1.28"}, "loewdin_charges_e": {"Cl74": -0.19, "Cl81": -0.2, "Cl83": -0.19, "H84": 0.25, "mean of all atoms": 0.04}, "gap_eV": {"r²SCAN+rVV10": 1.59, "HSE06-D3(BJ)": 2.02}, "dipole_e_Å": -0.8}, {"state": "the path's start", "is": "a minimum", "energy_eV": -0.14, "lengths_Å": {"Si49–Cl83": 4.7, "Ge48–H84": 4.77, "Cl83–H84": 1.28, "Si49–Ge48": 2.45}}, {"state": "saddle 1", "is": "a saddle", "energy_eV": 1.03, "lengths_Å": {"Si49–Cl83": 2.25, "Ge48–H84": 3.2, "Cl83–H84": 1.65, "Si49–Ge48": 3.14}, "angles_deg": {"H84–Cl83–Si49": 121, "Ge48–Si49–Cl83": 80, "Cl83–H84–Ge48": 88, "Si49–Ge48–H84": 65}, "imaginary_wavenumber_per_cm": 130, "bonded_neighbours_Å": {"Ge48": "Si56 2.39, Si33 2.42, Si36 2.46", "Si49": "Cl73 2.07, Cl81 2.08, Cl83 2.25, Ge41 2.43", "Cl83": "H84 1.65, Si49 2.25", "H84": "Cl80 1.47, Cl83 1.65"}, "loewdin_charges_e": {"Ge48": -0.26, "Si49": 0.79, "Cl83": -0.12, "H84": 0.22, "mean of all atoms": 0.04}, "gap_eV": {"r²SCAN+rVV10": 1.07, "HSE06-D3(BJ)": 1.43}, "dipole_e_Å": -0.4, "other_bonds_since_the_reactants": "Cl80–H84 formed"}, {"state": "intermediate 1", "is": "a minimum", "energy_eV": 0.83, "lengths_Å": {"Si49–Cl83": 2.1, "Ge48–H84": 3.31, "Cl83–H84": 2.01, "Si49–Ge48": 3.71}, "other_bonds_since_the_reactants": "Cl80–H84 formed"}, {"state": "saddle 2", "is": "a saddle", "energy_eV": 1.18, "lengths_Å": {"Si49–Cl83": 2.35, "Ge48–H84": 2.66, "Cl83–H84": 1.34, "Si49–Ge48": 3.77}, "angles_deg": {"H84–Cl83–Si49": 104, "Ge48–Si49–Cl83": 70, "Cl83–H84–Ge48": 131, "Si49–Ge48–H84": 52}, "imaginary_wavenumber_per_cm": 489, "stiff_vibrations_per_cm": [2229], "bonded_neighbours_Å": {"Ge48": "Si56 2.39, Si33 2.39, Si36 2.42", "Si49": "Cl73 2.04, Cl81 2.05, Cl83 2.35, Ge41 2.45", "Cl83": "H84 1.34, Si49 2.35", "H84": "Cl83 1.34"}, "loewdin_charges_e": {"Ge48": -0.36, "Si49": 0.79, "Cl83": 0.09, "H84": 0.25, "mean of all atoms": 0.04}, "gap_eV": {"r²SCAN+rVV10": 1.09, "HSE06-D3(BJ)": 1.46}, "dipole_e_Å": -0.3}, {"state": "the path's end", "is": "a minimum", "energy_eV": -1.03, "lengths_Å": {"Si49–Cl83": 2.04, "Ge48–H84": 1.52, "Cl83–H84": 2.73, "Si49–Ge48": 4.13}, "stiff_vibrations_per_cm": [2111], "bonded_neighbours_Å": {"Ge48": "H84 1.52, Si33 2.36, Si56 2.37, Si36 2.37", "Si49": "Cl83 2.04, Cl73 2.04, Cl81 2.05, Ge41 2.45", "Cl83": "Si49 2.04", "H84": "Ge48 1.52"}, "loewdin_charges_e": {"Ge48": 0.01, "Si49": 0.89, "Cl83": -0.18, "H84": -0.04, "mean of all atoms": 0.04}, "gap_eV": {"r²SCAN+rVV10": 1.64, "HSE06-D3(BJ)": 2.08}, "dipole_e_Å": -0.62}]}, "structures": {"about": "Positions in Å of the reacting groups and the atoms that hold them, with the vacuum along +z. The minima and saddles are r²SCAN+rVV10's. The slab is periodic in its plane, so two bonded atoms may be printed a cell apart.", "the path's start": "Si33 0.04 5.40 12.53; Si36 2.82 2.67 12.28; Ge41 4.09 6.97 13.72; Ge48 1.58 3.99 13.84; Si49 2.93 5.51 15.19; Si56 0.58 2.13 14.99; Cl73 1.40 5.98 16.45; Cl80 0.05 2.51 16.96; Cl81 4.53 5.48 16.57; Cl83 2.18 4.15 19.63; H84 1.57 3.67 18.60", "saddle 1": "Si33 0.01 5.39 12.43; Si36 2.71 2.80 12.34; Ge41 4.23 6.84 13.88; Ge48 1.60 4.32 13.91; Si49 3.18 6.11 15.95; Si56 0.59 2.30 14.69; Cl73 2.67 8.07 16.38; Cl80 0.01 2.67 16.84; Cl81 4.75 5.85 17.31; Cl83 1.57 5.32 17.30; H84 0.81 3.89 16.98", "saddle 2": "Si33 0.01 5.37 12.40; Si36 2.69 2.80 12.30; Ge41 4.20 6.83 13.96; Ge48 1.59 4.30 13.84; Si49 3.52 6.43 16.28; Si56 0.53 2.36 14.74; Cl73 2.90 8.32 16.73; Cl80 -0.07 2.78 16.73; Cl81 4.83 5.98 17.79; Cl83 1.66 5.46 17.34; H84 1.25 4.53 16.47", "the path's end": "Si33 -0.06 5.46 12.35; Si36 2.74 2.69 12.19; Ge41 4.18 6.85 14.05; Ge48 1.38 4.06 13.58; Si49 3.27 6.51 16.30; Si56 0.49 2.30 14.90; Cl73 2.90 8.48 16.65; Cl80 -0.10 2.75 16.82; Cl81 4.58 5.99 17.78; Cl83 1.51 5.56 16.71; H84 2.39 5.02 14.18"}, "notes_on_the_results": {"doubts": ["The layer is crowded, with a Cl of the reacting atom 2.94 Å from another atom's, and the energies include that strain or its relief."]}, "run_times": ["r²SCAN+rVV10 relaxation, with the learned potential PET-MAD choosing the steps, 11 runs (80 to 84 atoms): 26 to 105 s each on 16 vCPUs (AMD EPYC, Intel Xeon).", "r²SCAN+rVV10 single point, with a search for lower electronic states, 19 runs (80 to 84 atoms): 52 to 153 s each on 16 vCPUs (AMD EPYC, Intel Xeon).", "search for the lowest product with the learned potential PET-MAD and D3(BJ), 2 runs (82 to 84 atoms): 159 s each on 16 vCPUs (AMD EPYC, Intel Xeon).", "r²SCAN+rVV10 relaxation of a molecule in the DFT code, with the learned potential PET-MAD choosing the steps, 2 runs (2 atoms): 10 to 11 s each on 8 vCPUs (AMD EPYC).", "r²SCAN+rVV10 single point of a molecule in the DFT code, with a search for lower electronic states, 2 runs (2 atoms): 13 to 14 s each on 8 vCPUs (AMD EPYC).", "relaxations with the learned potential PET-MAD and D3(BJ) (82 atoms): 121 s on 8 vCPUs (AMD EPYC).", "search for the step's paths with the learned potential PET-MAD and D3(BJ) (84 atoms): 1,824 s on 16 vCPUs (AMD EPYC).", "starts for a second search with the learned potential PET-MAD and D3(BJ) (84 atoms): 326 s on 8 vCPUs (AMD EPYC).", "searches for saddles and their ends with a learned potential, and not DFT (84 atoms): 102 s on one shared H100.", "single points on a second search's paths with the learned potential PET-MAD and D3(BJ) (84 atoms): 40 s on 4 vCPUs (AMD EPYC).", "r²SCAN+rVV10 search for saddles and their ends in the DFT code, with the learned potential PET-MAD choosing the steps (84 atoms): 1,464 s on 16 vCPUs (AMD EPYC).", "first guesses at the step's saddles with the learned potential PET-MAD and D3(BJ) (84 atoms): 149 s on 16 vCPUs (Intel Xeon).", "relaxations with a learned potential, and not DFT (84 atoms): 46 s on one shared H100.", "checks of the proposed structures with the learned potential PET-MAD and D3(BJ) (84 atoms): 18 s on 8 vCPUs (AMD EPYC).", "rev-vdW-DF2 single point, with a search for lower electronic states, 2 runs (82 to 84 atoms): 43 to 55 s each on 16 vCPUs (AMD EPYC).", "RPBE single point, with a search for lower electronic states, 2 runs (82 to 84 atoms): 45 to 52 s each on 16 vCPUs (AMD EPYC).", "HSE06-D3(BJ) single point, with a search for lower electronic states (84 atoms): 17 s on one H100.", "ωB97M-V single point, with a search for lower electronic states (84 atoms): 33 s on one H200.", "rev-vdW-DF2 single point of a molecule in the DFT code, with a search for lower electronic states (2 atoms): 8 s on 8 vCPUs (AMD EPYC).", "RPBE single point of a molecule in the DFT code, with a search for lower electronic states (2 atoms): 5 s on 8 vCPUs (AMD EPYC).", "HSE06-D3(BJ) single point of a molecule in the DFT code, with a search for lower electronic states (2 atoms): 11 s on 8 vCPUs (AMD EPYC).", "HSE06-D3(BJ) single point, with a search for lower electronic states (82 atoms): 13 s on one H200.", "rev-vdW-DF2 single points on 3 structures in the DFT code, with a search for lower electronic states (84 atoms): 231 s on 16 vCPUs (Intel Xeon).", "RPBE single points on 3 structures in the DFT code, with a search for lower electronic states (84 atoms): 180 s on 16 vCPUs (AMD EPYC).", "HSE06-D3(BJ) single points on 3 structures in the DFT code, with a search for lower electronic states (84 atoms): 40 s on one H200.", "r²SCAN+rVV10 force constants by finite differences in the DFT code, 9 runs (82 to 84 atoms): 444 to 896 s each on 16 vCPUs (AMD EPYC, Intel Xeon).", "r²SCAN+rVV10 force constants by finite differences in the DFT code (2 atoms): 21 s on 8 vCPUs (AMD EPYC).", "r²SCAN+rVV10 search for a saddle and its ends in the DFT code, with the learned potential PET-MAD choosing the steps, 2 runs (84 atoms): 266 to 423 s each on 16 vCPUs (AMD EPYC).", "rev-vdW-DF2 single points on 4 structures in the DFT code, with a search for lower electronic states (84 atoms): 211 s on 16 vCPUs (AMD EPYC).", "RPBE single points on 4 structures in the DFT code, with a search for lower electronic states (84 atoms): 229 s on 16 vCPUs (AMD EPYC).", "HSE06-D3(BJ) single points on 4 structures in the DFT code, with a search for lower electronic states (84 atoms): 86 s on one H100.", "single points of a molecule or a capped cluster in HSE06-D3(BJ), ωB97M-V, r²SCAN+rVV10, in a triple-zeta basis, in the DFT code, 6 runs (2 to 22 atoms): 4 to 28 s each on 8 vCPUs (AMD EPYC).", "CCSD(T) of a molecule or a capped cluster in a triple-zeta basis, with MP2 in a quadruple-zeta one, in the DFT code, 5 runs (20 to 22 atoms): 78 to 199 s each on 32 vCPUs (AMD EPYC, Intel Xeon).", "CCSD(T) of a molecule or a capped cluster in a triple-zeta basis, with MP2 in a quadruple-zeta one, in the DFT code (2 atoms): 4 s on 8 vCPUs (AMD EPYC)."]}